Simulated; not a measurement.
{"formula": "CaZn2Sb2", "space_group": "P-3m1", "property": "point defect", "of": {"defect": "Li on Ca's site"}, "method": {"name": "DD-RSH-CAM supercell at one k-point, with the atoms held where r²SCAN+rVV10 left them after a search in PBEsol, and corrected for its size", "program": "VASP 6.6.1, with our DFT code for the band gap and the permittivities, and pydefect 0.10.1 for the correction", "known_error": "Four deep acceptors' levels were 0.4 to 1.2 eV deeper than measured."}, "notes": ["Those differ slightly, which adds to the error of any difference between the runs, and can by itself fail a check.", "Charges from +1 to −1 were calculated, in a supercell of 50 atoms whose images lie 10.7 Å apart. There, at one mean-value k-point, away from Γ, VASP relaxed eight defect structures with PBEsol, and then, with r²SCAN+rVV10, the best at each charge that the defect held. A relaxation stops, often at its first step in the second functional, once it is predicted to gain under 4 meV more in the first or 8 meV in the second, and that gain is counted. One that runs out of steps may have up to 50 meV left. The size correction (after Kumagai and Oba) uses a static permittivity of 19 to 22 by axis, from our DFT code's perturbation theory with r²SCAN. That functional gives this crystal a direct gap of only 0.16 eV, so the permittivity is a rough one, from a coarse k-mesh that avoids the points of high symmetry.", "Only the nearest neighbours are listed, so longer bonds may be left out.", "A shallow level's depth isn't the hybrid's own, since the model takes its mass and permittivity from the study in r²SCAN.", "The remaining notes are on the crystal's structure and ground state.", "With spin–orbit coupling a gap in r²SCAN+rVV10 is usually too narrow, so it needn't be nearer the real one than the gap without."], "caution": "Some of these results are doubtful; see the notes after them.", "structure": {"cell": {"a": 4.42, "c": 7.413}, "sites": [["Ca", "1a", 0, 0, 0], ["Zn", "2d", "1/3", "2/3", 0.3684], ["Sb", "2d", "1/3", "2/3", 0.7422]], "relaxed_in": "r²SCAN+rVV10", "starting_structure": "a measured one from the Crystallography Open Database"}, "values": {"host_band_gap_eV": 0.58, "stable_charges": [0, -1], "transition_levels": [{"charges": "0/-1", "above_valence_band_eV": 0.0, "below_conduction_band_eV": 0.58, "kind": "shallow acceptor"}]}, "ground_state": {"method": "r²SCAN+rVV10", "program": "our DFT code", "energy_above_hull_meV_per_atom": 0, "magnetic_order": "none"}, "notes_on_the_results": {"notes": ["VASP then ran DD-RSH-CAM on two of the defect's structures and on the perfect cell, with the atoms held. Those are the states that were stable in r²SCAN or might become so, and the hybrid hasn't tested any other charge. The valence-band top is the perfect cell's highest level, moved by r²SCAN's step from its k-point to the true top, and the gap of 0.6 eV is DD-RSH-CAM's by our DFT code. Spin–orbit coupling is left out, and may narrow that gap by up to a few tenths of an eV. DD-RSH-CAM's share of exact exchange falls from 100% at short range to 7% at long range, which is the inverse of the crystal's electronic permittivity, and is half way between at 0.4 Å.", "As the Fermi level rises through the gap, the defect's charge goes from 0 to −1. (0/−1) is shallow: no deeper state of its hole was found, and a hydrogen-like model with a calculated band mass of 0.27 free-electron masses binds it by under 0.01 eV. No positive state was found to be stable in the gap.", "Counting from the valence-band top, the study from r²SCAN+rVV10's energies, in HSE06's gap of 0.5 eV, has (0/−1) shallow, under 0.01 eV from the valence-band top by a hydrogen-like model.", "At a charge of −1, it has 6 Sb at 3.08 to 3.19 Å and 6 Zn at 3.69 to 3.75 Å, where Ca had 6 Sb at 3.19 Å and 6 Zn at 3.74 Å.", "In DD-RSH-CAM some of the charge is in a band at a charge of 0, so that state is left out.", "These further numbers aren't settled. A state at a charge of 0 isn't counted, since some of the charge is in a band. If it is counted, then by DD-RSH-CAM's own states, at 0 and −1, (0/−1) lies 0.10 eV inside the valence band. The energy of so spread a hole depends on the cell. At its one k-point, the perfect crystal's highest filled level lies 0.38 eV below the valence-band top, and the hole gains up to 0.13 eV by exchange with itself.", "The remaining notes are on the crystal's structure and ground state.", "In r²SCAN+rVV10, a gap as narrow as this crystal's is often half the real one, or less."]}, "run_times": {"this_property": ["Our DFT code, r²SCAN DFPT permittivity and Born charges with their ground state (5 atoms, 375 k-points, 1,458-point k-mesh for the density and further k-points of its own for the field's response): 40 s on 16 vCPUs (AMD EPYC).", "Our DFT code, RPA@r²SCAN dielectric matrix at one q-point with its ground state (5 atoms, 9 k-points, 1,126 empty bands, 150 eV screening cutoff): 12 s on 16 vCPUs (AMD EPYC).", "Our DFT code, DD-RSH-CAM single point (5 atoms, 144 k-points): 25 s on 16 vCPUs (AMD EPYC).", "Our DFT code, DD-RSH-CAM's screened stand-in single point with band energies (5 atoms, 144 k-points, bands at 4 k-points): 43 s on 16 vCPUs (AMD EPYC).", "Our DFT code, r²SCAN single point, 2 runs (5 atoms): 6 s (75 k-points) and 7 s (375 k-points) on 4 vCPUs (AMD EPYC).", "Our DFT code, r²SCAN single point with band energies, 3 runs (5 atoms, 240 k-points): from 7 s (bands at 3 k-points) to 18 s (bands at 139 k-points) on 4 vCPUs, summing to 33 s.", "Our DFT code, HSE06 single point (5 atoms, 144 k-points): 20 s on 16 vCPUs (AMD EPYC).", "Our DFT code, HSE06 single point with band energies (5 atoms, 144 k-points, bands at 4 k-points): 43 s on 16 vCPUs (AMD EPYC).", "Our DFT code, r²SCAN single point with band energies (5 atoms, 196 k-points, bands at 4 k-points): 7 s on 4 vCPUs (AMD EPYC).", "Our DFT code, r²SCAN DFPT permittivity and Born charges with their ground state (5 atoms, 75 k-points): 2.3 min on 4 vCPUs (AMD EPYC).", "Our DFT code, r²SCAN DFPT Γ-point phonons with their ground state (5 atoms, 75 k-points): 4.5 min on 4 vCPUs (AMD EPYC).", "pydefect, finite-size charge corrections, 8 runs: 2 to 3 s each on 4 vCPUs (AMD EPYC), summing to 17 s.", "Its runs, timed or not, include those on the perfect crystal, and the semilocal search for the defect's structures."]}}